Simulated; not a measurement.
{"formula": "HfTaCo", "space_group": "Fmmm", "property": "orbital make-up of the electronic states", "method": {"name": "r²SCAN, with Löwdin's projections of the states", "program": "our DFT code", "known_error": "In our tests on 61 crystals, our DFT code and VASP agreed within 0.05 eV on a centre and 1 point on a share nine times in ten, but another choice of orbitals often changes a share by 10 to 60% of itself, and typically moves a centre by 0.1 eV, or by 0.3 for an early metal's d and 0.7 for a metal's p."}, "notes": ["Our DFT code projects the states on free atoms' orbitals, made orthogonal by Löwdin's method, and our own script averages over energy, so counts and shares are approximate.", "A shell's centre is the mean energy of the middle 80% of its filled states, over all its element's atoms, and its marks are the means around their 10% and 90% points. Its count includes its share of the bonds, so a formally empty shell has one too.", "Energies are from the Fermi level, and states are counted down to −12 eV, or −17 for Hf 5d and Ta 5d. A shell may have gaps between its marks, so its centre is a mean and needn't be a level. Weight in a distant band can pull a mark far out, and the centre too.", "Densities of states are of both spins, and are converged to about 5%, except beside narrow peaks and in dips. Those at the Fermi level are averaged over about 0.1 eV, so beside a steep edge they take in its tail.", "The rest of the states lies in shells that aren't named, such as most elements' outer s, or in no orbital, as between the atoms. Most metals' empty p shells aren't projected on, so their neighbours' counts and shares take in part of that weight.", "These states are calculated without spin–orbit coupling, which would split Hf 5d and Ta 5d.", "The remaining notes are on the crystal's structure and ground state.", "r²SCAN puts the magnetic metals Cr, Fe and Co too low in energy beside many of their compounds, so one that has been made can seem unstable, most of all where that element is among its competing phases."], "values": {"filled_shells": {"Hf 5d": {"electrons_per_atom": 3.1, "centre_eV": -2.11, "lower_mark_eV": -4.3, "upper_mark_eV": -0.3}, "Ta 5d": {"electrons_per_atom": 4.0, "centre_eV": -1.98, "lower_mark_eV": -4.1, "upper_mark_eV": -0.4}, "Co 3d": {"electrons_per_atom": 7.9, "centre_eV": -2.04, "lower_mark_eV": -3.4, "upper_mark_eV": -0.7}}, "states_at_the_fermi_level_per_eV_per_atom": 0.78, "mean_states_per_eV_per_atom_in_ranges_from_the_fermi_level": {"−1.5 to 0 eV": 1.28, "−0.3 to 0 eV": 1.02, "0 to 0.3 eV": 0.64, "0 to 1.5 eV": 0.89}, "shares_at_the_fermi_level_percent": {"Hf 5d": 34, "Co 3d": 30, "Ta 5d": 27, "the rest": 10}, "states_at_the_fermi_level_per_eV_per_atom_of_its_element": {"Hf 5d": 0.79, "Ta 5d": 0.63, "Co 3d": 0.69}}, "structure": {"cell": {"a": 5.179, "b": 8.517, "c": 8.875}, "sites": [["Hf", "8h", 0, 0.1696, 0], ["Ta", "8i", 0, 0, 0.3379], ["Co", "8f", 0.25, 0.25, 0.25]], "relaxed_in": "r²SCAN", "starting_structure": "a calculated one from the Open Quantum Materials Database"}, "ground_state": {"method": "r²SCAN", "program": "our DFT code", "energy_above_hull_meV_per_atom": 104, "magnetic_order": "none"}, "notes_on_the_results": {"notes": ["Within 1.5 eV of the Fermi level the density of states, per eV and atom and averaged over about 0.1 eV, is highest (1.64) at the lower end of that range. Within 1.5 eV of the Fermi level it is lowest (0.62) at +0.10 eV."]}, "run_times": {"this_property": ["Our DFT code, r²SCAN single point with density of states (6 atoms, 9×9×9 k-mesh, 17×17×17 k-mesh for the density of states): 24 s on 16 vCPUs (AMD EPYC)."]}}